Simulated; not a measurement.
{"formula": "K2Ti2S5", "space_group": "C2/c", "property": "electric field gradients and quadrupole couplings", "method": {"name": "r²SCAN", "program": "dft", "known_error": "In our tests on 74 crystals, 83 quadrupole couplings of various elements lay typically 10% from the measured ones, and within 25% four times in five, though small ones can be far off."}, "notes": ["The gradients are for atoms at rest. Vzz is the tensor's principal value of largest size. A coupling is the size of eQVzz/h, for the isotope's tabulated quadrupole moment Q (Stone, IAEA, INDC(NDS)-0833, 2021). A site's number counts its element's sites in the structure's order.", "The remaining notes are on the crystal's structure and ground state.", "The gap in r²SCAN is typically 20 to 30% too narrow, by our tests."], "caution": "Some of these results are doubtful; see the notes after them.", "structure": {"cell": {"a": 10.448, "b": 7.449, "c": 11.816, "beta": 108.03}, "sites": [["K", "8f", 0.2135, 0.161, 0.3122], ["Ti", "8f", 0.0959, 0.3478, 0.9414], ["S", "4e", 0, 0.787, 0.25], ["S", "8f", 0.0165, 0.3738, 0.1078], ["S", "8f", 0.1934, 0.0558, 0.0352]], "relaxed_in": "r²SCAN", "starting_structure": "a calculated one from the Open Quantum Materials Database"}, "values": {"sites": {"K": {"Vzz_1e21_V_per_m2": 1.35, "asymmetry": 0.67, "isotope": "39K", "quadrupole_coupling_size_MHz": 1.96, "highest_NQR_line_MHz": 1.05}, "Ti": {"Vzz_1e21_V_per_m2": 2.17, "asymmetry": 0.25, "Vzz_axis": "at 33° to its shortest bond (to S)", "isotope": "49Ti", "quadrupole_coupling_size_MHz": 12.9, "highest_NQR_line_MHz": 2.76}, "S1": {"Vzz_1e21_V_per_m2": 3.02, "asymmetry": 0.25, "isotope": "33S", "quadrupole_coupling_size_MHz": 5.07, "highest_NQR_line_MHz": 2.56}, "S2": {"Vzz_1e21_V_per_m2": -1.68, "asymmetry": 0.92, "isotope": "33S", "quadrupole_coupling_size_MHz": 2.82, "highest_NQR_line_MHz": 1.59}, "S3": {"Vzz_1e21_V_per_m2": 1.69, "asymmetry": 0.5, "isotope": "33S", "quadrupole_coupling_size_MHz": 2.83, "highest_NQR_line_MHz": 1.48}}}, "ground_state": {"method": "r²SCAN", "program": "dft", "energy_above_hull_meV_per_atom": 26, "magnetic_order": "none"}, "notes_on_the_results": {"notes": ["Where the asymmetry is near 1, Vzz's sign and axis say little."]}, "run_times": {"this_property": ["r²SCAN single point with electric field gradients (18 atoms, 96 k-points): 10 s on 16 vCPUs (Intel Xeon)."]}}